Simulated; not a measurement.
{"material": "amorphous Ti₅₆Al₃₀Ge₁₄ oxide", "family": "optical oxide films and glasses", "design": {"base": "Ti", "second": "Ge", "second_percent": 14, "third": "Al", "third_percent": 30, "fourth": null, "fourth_percent": 0}, "nominal_atomic_percent": {"Al": 10.53, "Ge": 4.91, "O": 64.91, "Ti": 19.65}, "method": "One cell of this glass, which learned potentials quenched from the melt and DFT then relaxed. One cell's values scatter about the glass's. Springs kept the hot anions from pairing. So fast a quench leaves more disorder than a real glass has, and the composition may really crystallise or unmix. VASP then calculated the cells in r²SCAN+rVV10 at one k-point, without spin. A cell counts as relaxed if no force is over 0.15 eV/Å. A learned potential proposes how the ions follow a strain or a field, and directions in which it slides are pinned. That can leave one cell's modulus a fifth too high. The moduli are Voigt's averages, an upper bound. Neighbours are counted within 1.32 times the cation's usual distance to its three nearest anions, and their means are over the cations. The mean bond length averages each kind of bond's median. The formation energy is from the elements' crystals and molecules, whose runs had their own cutoff and k-meshes, with no correction. The electrons' responses are plain r²SCAN's. The spectrum is of independent electrons on a finer mesh, with the empty bands raised by HSE06's shift. Tauc's line is fitted where α is 30,000 to 200,000 per cm, and no gap is given where it ends well below the cells' lowest transitions. The index is at 633 nm, from ε∞ in a finite field, with that spectrum's dispersion.", "check_against_measurements": {"summary": "Against measurements on dense films and bulk glasses of oxides and oxynitrides, this method's mean error, and its root-mean-square error in a change, were: density 1% low and 5% (45 cases); Young's modulus 18% low and 21% (29 cases); index 1% high and 3% (34 cases); dielectric constant κ 3% low and 37% (76 cases); Tauc gap 13% low and 23% (31 cases, and 1 with no value). Over amorphous materials of all sorts, they were 1% high and 2% for 50 bond lengths, and 1% high and 13% for 53 coordination numbers. No formation energy or thermal conductivity was compared.", "properties": {"density": {"bar": "met", "least_change_taken_as_resolved": "12%"}, "Young's modulus": {"bar": "missed, with an error in a change of 21% (23% among films), against a bar of 11% and 64% for predicting no change", "least_change_taken_as_resolved": "26%"}, "refractive index": {"bar": "missed, with an error in a change of 4.1% among films, against a bar of 3.5% and 19% for predicting no change", "least_change_taken_as_resolved": "7%"}, "dielectric constant κ": {"bar": "missed, with an error in a change of 37% (45% among films), against a bar of 15% and 90% for predicting no change", "least_change_taken_as_resolved": "57%"}, "Tauc gap": {"bar": "missed, with an error in a change of 23%, against a bar of 9% and 39% for predicting no change", "least_change_taken_as_resolved": "26%"}, "mean bond length": {"bar": "missed, with an error in a change of 2.7% among films, against a bar of 2% and 22% for predicting no change", "least_change_taken_as_resolved": "4%"}, "mean coordination number": {"bar": "missed, with an error in a change of 13% (15% among films), against a bar of 10% and 69% for predicting no change", "least_change_taken_as_resolved": "17%"}}}, "atoms_in_the_cell": {"Al": 12, "Ge": 4, "O": 66, "Ti": 20}, "density_g_per_cm3": 3.759, "youngs_modulus_gpa": 116.973, "mean_coordination": 5.083, "mean_bond_length_angstrom": 1.884, "formation_energy_ev_per_atom": -3.073, "static_dielectric_constant": 19.017, "refractive_index": 2.109, "tauc_gap_ev": 4.298, "bulk_modulus_gpa": 75.906, "shear_modulus_gpa": 47.046, "electronic_dielectric_constant": 4.244, "hse06_gap_between_levels_at_gamma_ev": 3.952, "failures": [], "structure_from_the_learned_potential": {"cubic_cell_side_angstrom": 10.526, "positions_angstrom": {"Al": [[3.952, 3.265, 8.823], [9.888, 3.261, 8.189], [6.931, 1.962, 8.882], [8.327, 6.322, 5.037], [8.615, 1.336, 6.071], [4.435, 3.368, 4.214], [4.46, 0.374, 8.836], [9.844, 0.318, 3.873], [9.959, 9.16, 6.85], [2.195, 1.933, 5.314], [4.557, 8.744, 1.96], [3.853, 0.889, 3.124]], "Ge": [[2.497, 9.709, 5.813], [5.34, 2.776, 1.041], [3.011, 5.757, 7.364], [4.035, 8.024, 9.069]], "O": [[1.592, 6.143, 0.164], [2.047, 5.989, 5.947], [9.951, 5.347, 5.222], [3.831, 8.562, 5.723], [1.373, 3.429, 5.942], [4.787, 9.823, 3.356], [6.17, 0.359, 9.236], [4.798, 0.313, 7.073], [5.678, 8.36, 8.442], [3.369, 9.625, 9.265], [6.664, 6.143, 1.355], [6.445, 6.819, 4.928], [6.921, 0.971, 2.21], [8.605, 2.536, 9.108], [0.224, 9.831, 8.288], [8.731, 0.368, 0.11], [5.066, 7.48, 3.068], [3.289, 1.654, 9.081], [8.372, 9.26, 7.97], [5.255, 1.667, 4.231], [9.587, 4.226, 0.493], [9.952, 7.381, 9.304], [2.002, 0.599, 6.809], [9.61, 7.418, 6.609], [9.67, 6.438, 1.615], [9.545, 10.421, 5.675], [2.074, 3.709, 1.182], [6.425, 3.387, 5.502], [8.145, 8.477, 0.193], [0.089, 8.667, 0.92], [7.245, 1.182, 7.114], [0.704, 2.259, 8.626], [1.057, 7.16, 3.538], [4.767, 5.567, 7.189], [4.751, 5.061, 4.515], [2.212, 0.938, 2.13], [6.581, 9.373, 5.755], [5.518, 2.816, 8.088], [4.489, 1.372, 1.478], [7.749, 5.583, 6.622], [9.153, 7.6, 4.162], [8.47, 1.613, 4.327], [4.535, 6.94, 10.355], [0.566, 9.71, 3.181], [2.756, 4.5, 8.537], [8.701, 9.733, 2.753], [5.939, 8.991, 0.94], [8.102, 3.198, 2.155], [9.967, 4.995, 8.542], [2.845, 0.376, 4.579], [7.775, 5.263, 3.606], [0.522, 1.74, 4.271], [4.009, 5.493, 2.063], [2.925, 8.878, 1.455], [3.807, 2.743, 5.993], [1.059, 8.705, 5.915], [5.611, 3.602, 2.638], [0.919, 0.123, 10.376], [2.906, 2.713, 3.661], [6.783, 2.584, 0.076], [2.771, 7.306, 8.131], [9.396, 2.834, 6.534], [0.054, 4.025, 3.139], [10.291, 1.857, 1.563], [7.458, 6.375, 9.199], [4.457, 3.851, 10.446]], "Ti": [[9.81, 9.364, 9.911], [3.149, 5.152, 0.633], [1.31, 2.592, 2.343], [1.535, 0.752, 8.742], [10.142, 8.049, 2.742], [8.83, 6.374, 8.025], [5.348, 8.568, 4.717], [6.993, 2.215, 3.403], [6.688, 9.721, 7.596], [0.628, 6.868, 5.245], [5.367, 1.895, 6.321], [5.792, 5.813, 3.001], [10.418, 5.955, 10.417], [10.441, 3.519, 5.065], [6.588, 7.313, 10.518], [7.627, 9.951, 1.299], [6.001, 5.173, 5.969], [1.499, 9.907, 1.486], [9.117, 4.785, 2.35], [8.86, 2.435, 0.577]]}}, "structure_relaxed_by_dft": {"cubic_cell_side_angstrom": 10.51, "positions_angstrom": {"Al": [[3.935, 3.262, 8.818], [9.876, 3.273, 8.177], [6.924, 1.957, 8.862], [8.322, 6.34, 5.059], [8.598, 1.342, 6.052], [4.403, 3.374, 4.197], [4.45, 0.369, 8.84], [9.839, 0.338, 3.845], [9.934, 9.148, 6.819], [2.182, 1.939, 5.308], [4.546, 8.714, 1.973], [3.844, 0.885, 3.114]], "Ge": [[2.501, 9.705, 5.809], [5.329, 2.781, 1.039], [3.007, 5.732, 7.339], [4.019, 7.997, 9.061]], "O": [[1.597, 6.139, 0.165], [2.096, 5.975, 5.883], [9.949, 5.358, 5.203], [3.838, 8.554, 5.73], [1.372, 3.446, 5.926], [4.771, 9.806, 3.355], [6.166, 0.349, 9.227], [4.789, 0.315, 7.076], [5.657, 8.345, 8.403], [3.356, 9.601, 9.254], [6.689, 6.111, 1.371], [6.449, 6.811, 4.974], [6.918, 0.982, 2.2], [8.591, 2.542, 9.091], [0.211, 9.84, 8.257], [8.707, 0.365, 0.068], [5.098, 7.468, 3.078], [3.282, 1.651, 9.09], [8.365, 9.203, 7.957], [5.251, 1.689, 4.215], [9.602, 4.204, 0.491], [9.954, 7.378, 9.273], [1.996, 0.621, 6.799], [9.565, 7.409, 6.534], [9.645, 6.423, 1.593], [9.523, 10.408, 5.647], [2.058, 3.7, 1.193], [6.461, 3.357, 5.549], [8.129, 8.458, 0.191], [0.081, 8.654, 0.911], [7.241, 1.166, 7.112], [0.704, 2.282, 8.64], [1.026, 7.138, 3.514], [4.771, 5.551, 7.211], [4.792, 5.042, 4.536], [2.205, 0.92, 2.129], [6.578, 9.391, 5.734], [5.499, 2.803, 8.085], [4.471, 1.375, 1.474], [7.765, 5.56, 6.634], [9.064, 7.601, 4.087], [8.468, 1.634, 4.307], [4.545, 6.902, 10.338], [0.568, 9.689, 3.183], [2.719, 4.457, 8.486], [8.699, 9.757, 2.702], [5.917, 8.959, 0.935], [8.086, 3.211, 2.135], [9.964, 5.004, 8.516], [2.849, 0.39, 4.576], [7.751, 5.229, 3.644], [0.537, 1.744, 4.269], [4.002, 5.49, 2.094], [2.919, 8.822, 1.449], [3.807, 2.753, 5.973], [1.058, 8.693, 5.908], [5.603, 3.614, 2.633], [0.923, 0.122, 10.361], [2.882, 2.717, 3.648], [6.773, 2.578, 0.071], [2.751, 7.276, 8.119], [9.392, 2.83, 6.526], [0.035, 4.012, 3.127], [10.237, 1.81, 1.612], [7.457, 6.351, 9.197], [4.437, 3.864, 10.437]], "Ti": [[9.788, 9.353, 9.879], [3.133, 5.143, 0.672], [1.29, 2.568, 2.344], [1.523, 0.762, 8.73], [10.092, 8.055, 2.719], [8.825, 6.392, 8.021], [5.352, 8.548, 4.722], [6.99, 2.233, 3.389], [6.677, 9.694, 7.586], [0.662, 6.86, 5.228], [5.361, 1.889, 6.305], [5.808, 5.791, 3.026], [10.406, 5.94, 10.403], [10.417, 3.539, 5.056], [6.579, 7.272, 0.009], [7.591, 9.935, 1.267], [6.021, 5.14, 6.004], [1.5, 9.873, 1.477], [9.09, 4.795, 2.355], [8.843, 2.425, 0.572]]}}, "run_times": ["melt and quench on the learned potential PET-MAD-S 1.6 (with VASP's single points, to correct its pressure), 6 runs (97 to 102 atoms): 7,670 to 9,325 s each on 4 vCPUs (AMD EPYC).", "r²SCAN+rVV10 relaxation in VASP, 6 runs (97 to 102 atoms): 882 to 4,997 s each on 16 vCPUs (AMD EPYC, Intel Xeon).", "r²SCAN response to a field in VASP, 4 runs (97 to 102 atoms): 1,135 to 1,850 s each on 16 vCPUs (AMD EPYC).", "r²SCAN+rVV10 force constants in VASP, 4 runs (97 to 102 atoms): 795 to 1,663 s each on 16 vCPUs (AMD EPYC, Intel Xeon).", "r²SCAN+rVV10 elastic constants in VASP, 5 runs (97 to 102 atoms): 1,374 to 4,908 s each on 16 vCPUs (AMD EPYC, Intel Xeon).", "HSE06 levels in VASP, 4 runs (97 to 102 atoms): 224 to 313 s each on 16 vCPUs (AMD EPYC).", "r²SCAN optical spectrum in VASP, 4 runs (97 to 102 atoms): 551 to 795 s each on 16 vCPUs (AMD EPYC, Intel Xeon).", "r²SCAN+rVV10 elastic constants in VASP, with no result: 8,030 s on 16 vCPUs (AMD EPYC)."]}